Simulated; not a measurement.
{"formula": "LaSb3", "space_group": "Pm-3m", "property": "Bader charges", "method": {"name": "r²SCAN+rVV10, with Bader's analysis of the density", "program": "our DFT code", "known_error": "In our tests on over 100 crystals, our DFT code's and VASP's mean charges of an element differed by 0.01 e in the median, and by about 0.3 e at most, in perchlorates, where our DFT code's match a calculation with all the electrons."}, "notes": ["A Bader charge is not an oxidation state: in a salt it's usually smaller, and in an alloy it also counts how the atoms share the space.", "Our own script averages the atoms' charges, and gives any maximum of the density on a bond between two like atoms of a non-metal or metalloid to those atoms.", "Electrons between the atoms, as in an electride, count as an atom's unless the density has a maximum there.", "The values leave out spin–orbit coupling."], "structure": {"cell": {"a": 4.812}, "sites": [["La", "1a", 0, 0, 0], ["Sb", "3c", 0, 0.5, 0.5]], "relaxed_in": "r²SCAN+rVV10", "starting_structure": "a calculated one from the Alexandria database"}, "values": {"mean_charges_e": {"La": 1.49, "Sb": -0.5}, "mean_basin_volumes_Å3": {"La": 22.2, "Sb": 29.7}}, "ground_state": {"method": "r²SCAN+rVV10", "program": "our DFT code", "energy_above_hull_meV_per_atom": 109, "magnetic_order": "none"}, "run_times": {"this_property": ["Our DFT code, r²SCAN+rVV10 single point with Bader charges (4 atoms, 2,048 k-points): 12 s on 4 vCPUs (AMD EPYC)."]}}